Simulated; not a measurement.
{"formula": "Ho2CdGe2", "space_group": "P4/mbm", "property": "surface energy and work function", "of": {"face": "(1 1 0)", "termination": "half a plane of Cd, with Ho at 0.73 Å beneath it as cut"}, "method": {"name": "r²SCAN on a slab", "program": "our DFT code", "known_error": "In our r²SCAN tests, work functions were 0.2 eV too low on average and up to 0.7 (37 faces of 16 crystals), and five elements' mean surface energies within 21% of measurement; compounds' are untested."}, "notes": ["The surface stress is rough: in our test on one face of a metal, it went from 0.8 to 1.9 N/m with the mesh and the thickness.", "The cut leaves half of one plane on each side, and a face that ends in a whole plane can have very different values.", "The cut breaks 18.8 Ho–Cd (3.38 Å), 9.4 Cd–Ge (2.88 Å) and 9.4 Ho–Ge (2.92 Å) bonds per nm², for the two new faces together.", "The slab is bare and stoichiometric. A learned potential (PET-OMat) chose its cut and starting positions, from which r²SCAN relaxed it. A reconstruction may have been missed, and no other thickness was tried.", "The remaining notes are on the crystal's structure and ground state.", "Ho is calculated as trivalent, with its 4f electrons held in the core, so their moment and levels are left out. Its PAW file is pslibrary's, regenerated with an added f projector that was set by agreement with VASP."], "structure": {"cell": {"a": 7.248, "c": 4.156}, "sites": [["Ho", "4g", 0.1784, 0.6784, 0], ["Cd", "2b", 0, 0, 0.5], ["Ge", "4h", 0.3785, 0.8785, 0.5]], "relaxed_in": "r²SCAN", "starting_structure": "a calculated one from the Open Quantum Materials Database", "slab": {"atoms": 30, "thickness_A": 15.4, "surface_cell": {"a": 4.16, "b": 10.25, "gamma": 90.0}}}, "values": {"surface_energy_J_per_m2": 1.25, "work_function_eV": 3.77, "tensile_surface_stress_averaged_over_directions_N_per_m": 1.1, "outer_atoms_move_out_from_slab_middle_A": {"Cd": -0.04}}, "ground_state": {"method": "r²SCAN", "program": "our DFT code", "energy_above_hull_meV_per_atom": 0, "magnetic_order_without_4f_moments": "none"}, "notes_on_the_results": {"notes": ["Another cut of this face gives 1.27 J/m², as the mean of its two sides."]}, "run_times": {"this_property": ["The learned potential PET-OMat, first guess at the structure, which DFT may not use (10 atoms): 8 s on 4 vCPUs (Intel Xeon).", "The learned potential PET-OMat, screening and relaxations of candidate slabs, 4 runs (at most 112 atoms): from 25 s (1 face) to 2.3 min (11 faces) on 16 vCPUs, summing to 3.9 min.", "Our DFT code, r²SCAN relaxation in a fixed cell, 5 runs (cell with vacuum): from 31 s (30 atoms, 36 k-points, 6 steps) to 1.9 min (30 atoms, 36 k-points, 5 steps) on 16 vCPUs, summing to 5.8 min.", "Our DFT code, r²SCAN single point, 9 runs: from 7 s (10 atoms, 1,024 k-points) to 2.7 min (40 atoms, 52 k-points, cell with vacuum) on 16 vCPUs, summing to 8.5 min.", "Together these used 4.9 vCPU-hours.", "These runs were for 5 cuts of its faces together."]}}